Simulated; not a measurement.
{"formula": "VSbO4", "space_group": "Pnna", "property": "Mössbauer parameters", "of": {"nucleus": "121Sb"}, "method": {"name": "r²SCAN", "program": "dft", "known_error": "In our tests its isomer shifts missed 16 measured ones by 0.5 mm/s on average, and its quadrupole couplings missed 83 measured ones of various elements, three of them Sb's, by 10% in the median."}, "notes": ["The parameters are for atoms at rest. Velocities are for the γ ray of 37.13 keV. The coupling is eQVzz, for the ground level's tabulated quadrupole moment Q of −543 mb (Stone, IAEA, INDC(NDS)-0833, 2021).", "The isomer shift is against InSb, from the density at the nucleus by a straight line that is fitted to the measured shifts of 16 sites. In our tests that line put InSb itself at +0.47 mm/s, and not at zero. How well it ranks similar crystals hasn't been tested.", "Spin–orbit coupling is left out, which can move the gradients at and beside Sb. In our tests it moved some heavy elements' by next to nothing, and Bi's in Bi₂Se₃ by over half.", "The remaining notes are on the crystal's structure and ground state.", "The gap in r²SCAN is typically 20 to 30% too narrow, by our tests."], "caution": "The crystal's structure or ground state is in some doubt; see the notes after the results.", "values": {"sites": {"Sb": {"isomer_shift_mm_per_s": -5.25, "quadrupole_coupling_mm_per_s": 14.15, "Vzz_1e21_V_per_m2": -32.3, "asymmetry": 0.3, "Vzz_axis": "along c"}}}, "structure": {"cell": {"a": 5.531, "b": 11.317, "c": 4.79}, "sites": [["V", "4d", 0.1555, 0.25, 0.25], ["Sb", "4c", 0.25, 0, 0.7019], ["O", "8e", 0.0789, 0.0986, 0.4105], ["O", "8e", 0.1602, 0.7021, 0.4982]], "relaxed_in": "r²SCAN", "starting_structure": "a guess, made by putting other elements into another crystal's structure, and relaxing or resizing it with learned potentials"}, "ground_state": {"method": "r²SCAN", "program": "dft", "energy_above_hull_meV_per_atom": 22, "magnetic_order": "none"}, "notes_on_the_results": {"notes": ["By Löwdin's projections, Sb's valence shell holds 1.72 s and 1.79 p electrons, of which the p orbital along the axis of Vzz holds 0.78 electrons, and the two across it 0.51 each on average. These counts move charge from anions to cations, so they compare only between sites with like neighbours, and to about 0.03 electron. In our tests such counts followed large changes of a gradient, but not always those of about 10%. In a few test crystals an s electron was worth about −19 mm/s of shift, and a p electron +1.", "The remaining notes are on the crystal's structure and ground state.", "The crystal lies 22 meV per atom above another structure of this formula, one from the Materials Project in space group I4_1md."]}, "run_times": {"this_property": ["r²SCAN single point with electric field gradients (24 atoms, 144 k-points): 9 s on 16 vCPUs (AMD EPYC).", "r²SCAN single point (24 atoms, 144 k-points): 12 s on 16 vCPUs (AMD EPYC).", "Together these used 5.6 vCPU-minutes."]}}